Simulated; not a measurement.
{"formula": "MnMoO4", "space_group": "P2/c", "property": "cell", "units": {"volume": "Å³ per atom", "a": "Å", "b": "Å", "c": "Å", "β": "degrees"}, "notes": ["A calculated cell leaves out zero-point and thermal expansion, unless its method names them.", "The starting structure is a calculated one from the Materials Project, with 12 atoms in the primitive cell.", "This is the dense wolframite form. The usual form is in C2/m, and is calculated apart.", "The ground states with a U are in r²SCAN+U (U = 1.7 eV on Mn and 2.7 eV on Mo) and PBE+U (U = 3.9 eV on Mn and 4.38 eV on Mo).", "Each ground state has the lowest of a few collinear magnetic orders, which needn't be the real crystal's.", "A method without structure_from relaxed the crystal itself. Its time sums all of its runs on this crystal, with any search of magnetic orders. A method with structure_from starts from that ground state, whose runs its time leaves out, and so does one with relaxed_again_from, which then relaxes the crystal by its own method. Runs on elements and free atoms, which many crystals share, are mostly left out too. Machines differ, so like runs' times can differ severalfold. K-points are counted before symmetry."], "caution": "Some of these results are doubtful; see the notes after them.", "calculated": {"the local density approximation": [{"method": "LDA", "program": "dft", "notes": ["The ground state's runs didn't search the filling of the open d or f shell, so a state of lower energy, perhaps with a gap, may have been missed."], "values": {"volume": 9.51, "a": 4.451, "b": 5.407, "c": 4.744, "β": 91.19}, "magnetic_order": "antiferromagnetic", "vCPU_hours": 2.9, "longest_run": "LDA single point with band energies (24 atoms, 441 k-points, bands at 484 k-points, spin-polarised): 2.2 min on 16 vCPUs (AMD EPYC)"}], "GGAs": [{"method": "BLYP", "program": "dft", "values": {"volume": 11.73, "a": 4.779, "b": 5.867, "c": 5.022, "β": 90.63}, "magnetic_order": "antiferromagnetic", "vCPU_hours": 1.0, "longest_run": "BLYP single point with band energies (24 atoms, 128 k-points, bands at 164 k-points, spin-polarised): 52 s on 16 vCPUs (AMD EPYC)"}, {"method": "PBE", "program": "dft", "values": {"volume": 11.32, "a": 4.732, "b": 5.773, "c": 4.973, "β": 90.65}, "magnetic_order": "antiferromagnetic", "vCPU_hours": 0.98, "longest_run": "PBE single point with band energies (24 atoms, 144 k-points, bands at 164 k-points, spin-polarised): 57 s on 16 vCPUs (AMD EPYC)"}, {"method": "PBEsol", "program": "dft", "values": {"volume": 10.7, "a": 4.63, "b": 5.631, "c": 4.926, "β": 90.58}, "magnetic_order": "antiferromagnetic", "vCPU_hours": 1.1, "longest_run": "PBEsol single point (24 atoms, 72 k-points, spin-polarised, light settings): 28 s on 4 vCPUs (Intel Xeon)"}, {"method": "revPBE", "program": "dft", "values": {"volume": 11.76, "a": 4.802, "b": 5.886, "c": 4.992, "β": 90.8}, "magnetic_order": "antiferromagnetic", "vCPU_hours": 0.98, "longest_run": "revPBE single point with band energies (24 atoms, 128 k-points, bands at 95 k-points, spin-polarised): 39 s on 16 vCPUs (AMD EPYC)"}, {"method": "RPBE", "program": "dft", "values": {"volume": 11.93, "a": 4.826, "b": 5.935, "c": 4.997, "β": 90.89}, "magnetic_order": "antiferromagnetic", "vCPU_hours": 0.83, "longest_run": "RPBE relaxation (24 atoms, 36 k-points, spin-polarised, 7 steps): 23 s on 16 vCPUs (AMD EPYC)"}], "GGAs with dispersion forces": [{"method": "PBE+D3", "program": "dft", "caution": "Some of these results are doubtful; see the notes after them.", "values": {"volume": 11.11, "a": 4.7, "b": 5.726, "c": 4.954, "β": 90.65}, "magnetic_order": "antiferromagnetic", "vCPU_hours": 0.92, "longest_run": "PBE+D3 single point with band energies (24 atoms, 144 k-points, bands at 164 k-points, spin-polarised): 34 s on 16 vCPUs (Intel Xeon)"}, {"method": "revPBE+D3", "program": "dft", "caution": "Some of these results are doubtful; see the notes after them.", "values": {"volume": 11.12, "a": 4.701, "b": 5.729, "c": 4.954, "β": 90.58}, "magnetic_order": "antiferromagnetic", "vCPU_hours": 0.99, "longest_run": "revPBE+D3 single point with band energies (24 atoms, 144 k-points, bands at 164 k-points, spin-polarised): 28 s on 16 vCPUs (AMD EPYC)"}], "meta-GGAs": [{"method": "r²SCAN", "program": "dft", "values": {"volume": 11.17, "a": 4.738, "b": 5.726, "c": 4.943, "β": 90.55}, "magnetic_order": "antiferromagnetic", "vCPU_hours": 1.1, "H100_GPU_hours": 0.00093, "longest_run": "r²SCAN single point with band energies (24 atoms, 144 k-points, bands at 94 k-points, spin-polarised): 2.1 min on 4 vCPUs (Intel Xeon 6975P-C)"}, {"method": "r²SCAN+D3", "program": "dft", "caution": "Some of these results are doubtful; see the notes after them.", "values": {"volume": 11.05, "a": 4.719, "b": 5.697, "c": 4.932, "β": 90.54}, "magnetic_order": "antiferromagnetic", "vCPU_hours": 1.1, "longest_run": "r²SCAN+D3 single point with band energies (24 atoms, 144 k-points, bands at 95 k-points, spin-polarised): 29 s on 16 vCPUs (AMD EPYC)"}, {"method": "r²SCAN+D4", "program": "dft", "values": {"volume": 11.07, "a": 4.723, "b": 5.701, "c": 4.933, "β": 90.55}, "magnetic_order": "antiferromagnetic", "vCPU_hours": 1.8, "longest_run": "r²SCAN+D4 single point with band energies (24 atoms, 144 k-points, bands at 51 k-points, spin-polarised): 2.5 min on 16 vCPUs (Intel Xeon)"}, {"method": "r²SCAN+rVV10", "program": "dft", "values": {"volume": 11.03, "a": 4.715, "b": 5.691, "c": 4.932, "β": 90.54}, "magnetic_order": "antiferromagnetic", "vCPU_hours": 1.2, "longest_run": "r²SCAN+rVV10 single point with band energies (24 atoms, 144 k-points, bands at 95 k-points, spin-polarised): 33 s on 16 vCPUs (Intel Xeon)"}], "functionals with a Hubbard U": [{"method": "PBE+U", "program": "dft", "values": {"volume": 11.98, "a": 4.884, "b": 5.884, "c": 5.003, "β": 90.52}, "magnetic_order": "antiferromagnetic", "vCPU_hours": 0.54, "longest_run": "PBE+U single point (12 atoms, 256 k-points, spin-polarised): 48 s on 4 vCPUs (Intel Xeon)"}, {"method": "r²SCAN+U", "program": "dft", "values": {"volume": 11.44, "a": 4.803, "b": 5.765, "c": 4.958, "β": 90.62}, "magnetic_order": "antiferromagnetic", "vCPU_hours": 0.65, "H100_GPU_hours": 0.001, "longest_run": "r²SCAN+U single point (12 atoms, 300 k-points, spin-polarised): 98 s on 4 vCPUs (AMD EPYC 7R43)"}], "hybrid functionals": [{"method": "B3LYP", "program": "dft", "values": {"volume": 11.77, "a": 4.832, "b": 5.871, "c": 4.977, "β": 90.54}, "magnetic_order": "antiferromagnetic", "vCPU_hours": 6.5, "H100_GPU_hours": 0.00093, "longest_run": "B3LYP relaxation (24 atoms, 24 k-points, spin-polarised, 8 steps): 13 min on 16 vCPUs (Intel Xeon)"}, {"method": "HSE06", "program": "dft", "values": {"volume": 11.45, "a": 4.809, "b": 5.796, "c": 4.931, "β": 90.64}, "magnetic_order": "antiferromagnetic", "vCPU_hours": 4.5, "H100_GPU_hours": 0.00093, "longest_run": "HSE06 single point (24 atoms, 24 k-points, spin-polarised): 4.3 min on 16 vCPUs (AMD EPYC)"}, {"method": "HSE06+D3", "program": "dft", "caution": "Some of these results are doubtful; see the notes after them.", "values": {"volume": 11.13, "a": 4.766, "b": 5.712, "c": 4.905, "β": 90.6}, "magnetic_order": "antiferromagnetic", "vCPU_hours": 5.6, "longest_run": "HSE06 single point with band energies (24 atoms, 30 k-points, bands at 5 k-points, spin-polarised): 4.8 min on 16 vCPUs (Intel Xeon)"}, {"method": "HSEsol", "program": "dft", "values": {"volume": 11.09, "a": 4.758, "b": 5.71, "c": 4.896, "β": 90.63}, "magnetic_order": "antiferromagnetic", "vCPU_hours": 11, "H100_GPU_hours": 0.00093, "longest_run": "HSEsol relaxation (24 atoms, 24 k-points, spin-polarised, 9 steps): 14 min on 16 vCPUs (AMD EPYC)"}, {"method": "PBE0", "program": "dft", "values": {"volume": 11.45, "a": 4.812, "b": 5.794, "c": 4.93, "β": 90.64}, "magnetic_order": "antiferromagnetic", "vCPU_hours": 4.3, "H100_GPU_hours": 0.00093, "longest_run": "PBE0 single point (24 atoms, 24 k-points, spin-polarised): 3.5 min on 16 vCPUs (AMD EPYC)"}, {"method": "r²SCAN0", "program": "dft", "values": {"volume": 11.29, "a": 4.798, "b": 5.744, "c": 4.918, "β": 90.58}, "magnetic_order": "antiferromagnetic", "vCPU_hours": 4.9, "H100_GPU_hours": 0.00093, "longest_run": "r²SCAN0 relaxation (24 atoms, 24 k-points, spin-polarised, 7 steps): 4.2 min on 16 vCPUs (Intel Xeon)"}, {"method": "r²SCANh", "program": "dft", "values": {"volume": 11.27, "a": 4.774, "b": 5.744, "c": 4.932, "β": 90.55}, "magnetic_order": "antiferromagnetic", "vCPU_hours": 4.3, "H100_GPU_hours": 0.00093, "longest_run": "r²SCANh relaxation (24 atoms, 24 k-points, spin-polarised, 7 steps): 3.8 min on 16 vCPUs (AMD EPYC)"}]}, "notes_on_the_results": {"notes_on_several_methods": [{"methods": ["PBE+D3", "revPBE+D3", "r²SCAN+D3", "HSE06+D3"], "note": "D3's coefficients change steeply with this crystal's size, which may have given it a false cell, energy, modulus or magnetic order."}]}}